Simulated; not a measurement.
{"step": "SiH2I2* → SiH2I* + I*", "covered_by": "Cl*, 12 in the cell, or 8.9 a nm²", "face": "Mo₃Si(110)", "about": "Part of a network of reactions for the thermal atomic layer deposition of Mo3Si on itself. The slab was cut from the crystal at rev-vdW-DF2's lattice (a = 4.891 Å), and is 6.7 Å thick, with its lowest 44% of atoms held and Si outermost. In rev-vdW-DF2 it had the lowest surface energy of 15 endings of 5 low-index faces that aren't polar, each in its smallest cell, at chemical potentials midway between those of the film's equilibria with its two neighbouring solids. In rev-vdW-DF2's tests of this slab with Cl, CO and an adatom, a finer k-mesh than the energies' moved an energy of adsorption by up to 0.008 eV (0.5%), a wider cell (where the site was the same) by 0.005 eV (0.3%), and more held layers by 0.05 eV (3.1%), where the percentages are of those energies' mean size.", "method": "Plane-wave PAW DFT in our DFT code. rev-vdW-DF2 made the structures and vibrations, from starts that learned potentials proposed, and r²SCAN+rVV10, optB88-vdW and RPBE are single points on those structures. optB88-vdW is close kin to rev-vdW-DF2, so their agreement shows little. RPBE has no dispersion, so it binds large fragments too weakly, to the slab and to each other. A star marks what is adsorbed. Energies are electronic, with no zero-point energy unless they say so. PET-MAD ran with D3 dispersion. The slab is Mo48Si24, with its lowest 32 atoms held, in a cell of 1.35 nm² by 27.5 Å, with a dipole correction. Its k-mesh is 2×2 shifted for structures and 3×3 shifted for energies, which are extrapolated from a Gaussian smearing of 0.2 eV. Each energy had a search for lower electronic states. rev-vdW-DF2's also tested for a magnet, and the other methods have spin only where it found one. In a bond or a structure the slab's atoms are marked (s) and the layer's (l), and z is from the slab's highest atom under the layer alone. Atoms count as bonded within 1.22 times the sum of their covalent radii plus 0.1 Å, and hollows of different stacking aren't told apart. Wavenumbers are with the slab held still, so by the reduced mass the stretch of a bond to one of its atoms is too low, by up to about half where that atom is much the lighter. The layer is held still too, so the stretch of a heavy atom's bond to one of its light atoms can be several times too low. The layer's copies are spectators, and whatever the equation names is added to them. Every structure has that same count, which stay whole on the slab but are arranged anew, and its energy is taken against the layer alone, as its own search arranged it, which needn't be the lowest way. What is added can squeeze the spectators into the rest of a small cell, which can cost more than on a wide face at this coverage. Only a metal atom that is added, bare or in a complex, may bond to spectators, and not if one of its ligands is their like. Any other bond to one counts as another species, and so as another step. Whether such a layer would form, or last at a process's temperature, isn't tested here. Each reactant and product is at its lowest found, in a cell of its own with the whole layer. But SiH2I2* was sought by landing the free molecule, so a lower form may lie behind a barrier. A path may pass through such a form, and the values still count from the given one.", "the_layer_alone_in_rev-vdW-DF2": {"copies_by_their_bonds": {"Cl to 1 Mo": 4, "Cl to 1 Si": 4, "Cl to 1 Mo and 1 Si": 4}}, "search": "The learned potential PET-MAD began 36 scans and 80 guesses with the bonds half made, tried tops in 144 further arrangements of the spectators, and refined the lowest. DFT tried 1 of its lowest paths, and a lower one may exist. Moves between sites, of the spectators too, are taken to be faster than the step.", "known_errors": ["Against 15 barriers of small molecules on Ru, Rh, Ir and NiAl, derived from measurements (three are those of functionals that match molecular beams, one of them RPBE), the mean absolute error was 0.41 eV (46% of the mean size) in rev-vdW-DF2, 0.50 (55%) in r²SCAN+rVV10, 0.35 (39%) in optB88-vdW and 0.16 (18%) in RPBE. On average rev-vdW-DF2 put the 7 from the gas 0.56 eV (77%) too low, the 5 splittings on the surface 0.29 eV (31%) too low and the 3 recombinations 0.28 eV (22%) too high. In rev-vdW-DF2, 29 differences between them of over 0.2 eV (0.87 on average) were 58% off, and 86% had the right sign. So rev-vdW-DF2 missed our pass mark (0.2 eV and 25%, with differences under 50% off and 85% right in sign). RPBE met it. Trends between faces are barely tested. No measured case had a halogen, a precursor or a large ligand, or was on Mo or a silicide.", "That check is of clean faces. Among spectators only two values were checked, water's binding among O on Ru and CO's barrier to burning among O on Rh (with 0.44 of a layer, against the measured 0.5), and the mean absolute error was 0.18 eV (20% of the mean size) in rev-vdW-DF2, 0.33 (37%) in r²SCAN+rVV10, 0.18 (21%) in optB88-vdW and 0.27 (30%) in RPBE. These are too few for a pass.", "A lower arrangement may exist. A fragment that is no step's reactant has seldom had such a start.", "Of 161 random states and tops on covered faces, a search twice as long from another seed found one lower by over 0.1 eV for 29 (18%), by 1.12 eV at most, and only a higher one for 25. It found one for 1 of the 2 that had none.", "In 14 random cases with no spin in the narrower cells, VASP's r²SCAN+rVV10 gave the saddles' heights over their two ends within 0.008 eV of this program's on average (1.0% of their mean size), and 0.04 eV at worst."], "outcome": "The top is a saddle that was converged on DFT's forces, with a negative curvature along its mode. DFT relaxations from its two sides gave the structures before and after it. Those could stop at 0.05 eV/Å, so either may be a shelf and no true minimum.", "top_above_the_reactants_eV": {"covered": {"rev-vdW-DF2": 2.93, "r²SCAN+rVV10": 3.19, "optB88-vdW": 3.23, "RPBE": 4.37, "range": "1.44 eV, 42% of their mean size (0.30 eV without RPBE)"}, "clean": {"rev-vdW-DF2": 0.15, "r²SCAN+rVV10": 0.14, "optB88-vdW": 0.16, "RPBE": 0.19}}, "top_above_the_free_molecule_eV": {"covered": {"rev-vdW-DF2": 2.52, "r²SCAN+rVV10": 2.77, "optB88-vdW": 2.68, "RPBE": 4.58, "range": "2.06 eV, 66% of their mean size (0.25 eV without RPBE)", "signs": "agree"}, "clean": {"rev-vdW-DF2": -1.72, "r²SCAN+rVV10": -1.83, "optB88-vdW": -1.58, "RPBE": -0.72}}, "top_above_the_products_eV": {"covered": {"rev-vdW-DF2": 1.49, "r²SCAN+rVV10": 1.68, "optB88-vdW": 1.47, "RPBE": 1.28, "range": "0.40 eV, 27% of their mean size (0.21 eV without RPBE)"}, "clean": {"rev-vdW-DF2": 0.39, "r²SCAN+rVV10": 0.22, "optB88-vdW": 0.53, "RPBE": 0.25}}, "reaction_energy_eV": {"covered": {"rev-vdW-DF2": 1.44, "r²SCAN+rVV10": 1.51, "optB88-vdW": 1.76, "RPBE": 3.09, "range": "1.65 eV, 85% of their mean size (0.32 eV without RPBE)", "signs": "agree"}, "clean": {"rev-vdW-DF2": -0.24, "r²SCAN+rVV10": -0.08, "optB88-vdW": -0.37, "RPBE": -0.06}}, "rise_of_the_top_from_the_clean_face_eV": {"rev-vdW-DF2": 4.25, "r²SCAN+rVV10": 4.59, "optB88-vdW": 4.27, "RPBE": 5.29, "range": "1.04 eV, 23% of their mean size (0.34 eV without RPBE)", "signs": "agree"}, "rates": {"about": "By transition-state theory, at kT/h over the highest in free energy of the top and the two sides, with no tunnelling, diffusion or count of equivalent paths. Where two fragments meet, a constant is per site, and is to be multiplied by both coverages. The adsorbate's atoms vibrate harmonically on a rigid slab, with imaginary modes and those under 50 cm⁻¹ raised to that, which understates the entropy of what is loosely bound. They leave out the layer's own vibrations and the entropy of its arrangements.", "°C": [200, 300, 400], "forward": {"rev-vdW-DF2_zero_point_change_to_the_top_eV": -0.03, "rev-vdW-DF2_prefactor_over_the_top_at_300_°C_per_s": "6.2e+11", "log10_rate_constant_per_s": {"rev-vdW-DF2": [-19.1, -13.7, -9.9], "r²SCAN+rVV10": [-21.8, -15.9, -11.8], "optB88-vdW": [-22.3, -16.3, -12.1], "RPBE": [-34.5, -26.4, -20.7], "range": [15.4, 12.7, 10.8], "range_without_RPBE": [3.2, 2.6, 2.2]}}, "backward": {"rev-vdW-DF2_zero_point_change_to_the_top_eV": -0.03, "rev-vdW-DF2_prefactor_over_the_top_at_300_°C_per_s": "6.4e+12", "log10_rate_constant_per_s": {"rev-vdW-DF2": [-2.8, -0.1, 1.9], "r²SCAN+rVV10": [-4.8, -1.7, 0.5], "optB88-vdW": [-2.7, 0.1, 2.0], "RPBE": [-0.6, 1.8, 3.5], "range": [4.2, 3.5, 3.0], "range_without_RPBE": [2.1, 1.8, 1.5]}}, "from_the_gas": {"about": "Of an ideal gas that is trapped at every collision, and then either leaves or takes this step, on 15 sites a nm². It assumes a free way to where the path begins, which may be a ready hole in the layer, so the real chance may be orders of magnitude lower.", "collisions_per_site_and_s_at_10_Pa": [4800.0, 4400.0, 4000.0], "log10_chance_per_collision_if_the_way_in_is_free": {"rev-vdW-DF2": [-32.2, -27.3, -23.9], "r²SCAN+rVV10": [-34.8, -29.5, -25.7], "optB88-vdW": [-33.9, -28.7, -25.1], "RPBE": [-54.1, -45.4, -39.2], "range": [21.9, 18.1, 15.3], "range_without_RPBE": [2.6, 2.2, 1.8]}}}, "in_rev-vdW-DF2": {"apart": {"SiH2I2*": "it lies clear of the slab", "I*": "I to 1 Mo and 1 Si", "SiH2I*": "Si to 1 Mo and 1 Si; H to 1 Mo"}, "along_the_path": {"before": {"eV_against_the_top_on_the_structures_mesh": -0.85, "parting_Si2–I5_Å": 2.46, "bonded": "no bond to the slab"}, "top": {"eV_against_the_top_on_the_structures_mesh": 0.0, "parting_Si2–I5_Å": 2.82, "bonded": "Si to 1 Si; I to 1 Mo and 1 Si"}, "after": {"eV_against_the_top_on_the_structures_mesh": -0.51, "parting_Si2–I5_Å": 3.6, "bonded": "Si to 1 Si; I to 1 Mo and 1 Si"}}, "at_the_top": {"bonds_to_the_slab_Å": {"Si2–Si(s)": [2.75], "I5–Si(s)": [2.88], "I5–Mo(s)": [2.9]}, "own_bonds_Å": {"I1–Si2": 2.5, "Si2–H3": 1.48, "Si2–H4": 1.49, "Si2–I5": 2.82}, "bader_charge_e": 0.1, "bader_charges_e": {"I1": -0.45, "Si2": 1.88, "H3": -0.61, "H4": -0.57, "I5": -0.15}, "work_function_eV": {"the_layer_alone": 5.84, "with_it": 5.58}, "wavenumbers_cm-1": "112i 15 33 72 95 99 122 151 274 374 642 684 807 2103 2198", "to_the_nearest_spectators_Å": ["H4–Cl(l) 2.38", "H3–Cl(l) 2.87", "Si2–Cl(l) 3.20"], "structure_Å": "I1 0.00 0.00 4.93; Si2 0.73 0.08 2.54; H3 1.75 -0.99 2.38; H4 1.29 1.46 2.54; I5 -1.58 -1.43 1.99; Si(s) 0.69 0.82 -0.10; Mo(s) -1.68 -2.47 -0.72; Si(s) -3.24 -0.48 -0.15; Cl(l) 1.88 3.60 1.69; Cl(l) 4.04 -2.66 1.94; Cl(l) -1.35 2.37 1.74"}}, "notes": ["SiH2I2* is bound differently on the clean face (Si to 2 Mo and 2 Si; H to 1 Mo (×2)), so the two faces' values are of unlike states.", "The two faces' tops are bound in unlike ways, so their difference includes a change of path.", "In RPBE the reactant lies above the free molecule at this structure, so barriers and rates from that state mean little there."], "doubts": ["Some of these results are doubtful; see the notes after them."], "notes_on_the_results": {"doubts": ["On PET-MAD 7 of 56 starts of SiH2I2* broke up, so it may split where it reaches the slab, as most of those starts put it in a ready hole in the layer. Its state is only the lowest that stayed whole.", "In rev-vdW-DF2 2 of 5 starts of SiH2I2* on the clean face didn't stay as they were. The lowest of those became SiHI2* + H*, 0.04 eV below the given state, which may be short-lived.", "On PET-MAD 36 of 112 starts of SiH2I2* on the clean face broke up, so it may split as it lands. Its state is only the lowest that stayed whole.", "In rev-vdW-DF2 2 of 5 starts of SiH2I* on the clean face didn't stay as they were. The lowest of those became SiH2* + I*, 0.51 eV below the given state, which may be short-lived."]}, "run_times": ["a search for a fragment's layers with the learned potential PET-MAD (92 atoms): 3,029 s on 16 vCPUs (AMD EPYC).", "anneals by molecular dynamics, and relaxations with a learned potential, and not DFT (84 atoms): 100 s on one shared H100.", "relaxations with a learned potential, and not DFT (84 atoms): 2 s on one shared H100.", "rev-vdW-DF2 relaxation of a slab in our DFT code, 5 runs (84 atoms): 75 to 254 s each on 16 vCPUs (AMD EPYC, Intel Xeon).", "rev-vdW-DF2 single point on a slab in our DFT code, with a search for lower electronic states, 4 runs (84 to 89 atoms): 27 to 433 s each on 16 vCPUs (AMD EPYC, Intel Xeon).", "a search for a fragment's poses with the learned potential PET-MAD (77 atoms): 943 s on 16 vCPUs (AMD EPYC).", "a search for a step's saddles with the learned potential PET-MAD, 2 runs (77 to 89 atoms): 883 to 3,657 s each on 16 vCPUs (AMD EPYC, Intel Xeon).", "a search for a fragment's poses among spectators with the learned potential PET-MAD (89 atoms): 302 s on 16 vCPUs (AMD EPYC).", "rev-vdW-DF2 search for a saddle and its ends in our DFT code, with the learned potential PET-MAD choosing the steps (89 atoms): 1,068 s on 16 vCPUs (AMD EPYC).", "r²SCAN+rVV10 single point on a slab in our DFT code, with a search for lower electronic states, 2 runs (84 to 89 atoms): 223 to 302 s each on 16 vCPUs (AMD EPYC, Intel Xeon).", "optB88-vdW single point on a slab in our DFT code, with a search for lower electronic states, 2 runs (84 to 89 atoms): 58 to 207 s each on 16 vCPUs (AMD EPYC, Intel Xeon).", "RPBE single point on a slab in our DFT code, with a search for lower electronic states, 2 runs (84 to 89 atoms): 50 to 56 s each on 16 vCPUs (AMD EPYC).", "rev-vdW-DF2 force constants of an adsorbate by finite differences in our DFT code (89 atoms): 566 s on 16 vCPUs (AMD EPYC)."]}